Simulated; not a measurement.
{"formula": "Li13P4N10Br3", "space_group": "Fm-3m", "property": "infrared spectrum", "method": {"name": "r²SCAN, from the harmonic vibrations at Γ and the Born charges", "program": "dft", "known_error": "In our tests of r²SCAN on 200 measured infrared and Raman lines of 41 crystals, half of the frequencies were within 1.6% and nine in ten within 7%, soft ones worst, but no intensity was compared with a measurement."}, "notes": ["Only a few kinds of bond are examined in naming a mode's motion, so it may also stretch others.", "The lines are at their harmonic, transverse frequencies, and a negative one is imaginary. Stability away from Γ wasn't calculated. Intensities are areas, averaged over directions and for a mole of the formula as it's written. A relative one has the largest as 100, and is null where symmetry forbids the line. Only the main shares of the kinetic energy are given.", "The remaining notes are on the crystal's structure and ground state.", "The gap in r²SCAN is typically 20 to 30% too narrow, by our tests."], "caution": "Some of these results are doubtful; see the notes after them.", "values": {"infrared_active_lines": 15, "strongest_line_cm-1": null, "as_calculated_for_the_unstable_structure": {"strongest_line_cm-1": 529, "its_intensity_km_per_mol": 5989, "total_intensity_km_per_mol": 21674, "highest_polar_longitudinal_frequency_cm-1": 1133, "lines": [{"frequency_cm-1": -62, "symmetry": "T1g", "relative_intensity": null, "raman_active": false, "kinetic_energy": "Li 72%, Br 27%"}, {"frequency_cm-1": 64, "symmetry": "T2u", "relative_intensity": null, "raman_active": false, "kinetic_energy": "Br 67%, Li 30%"}, {"frequency_cm-1": 79, "symmetry": "T1g", "relative_intensity": null, "raman_active": false, "kinetic_energy": "Br 71%, Li 29%"}, {"frequency_cm-1": 92, "symmetry": "T1u", "relative_intensity": 11, "raman_active": false, "kinetic_energy": "Br 58%, Li 23%"}, {"frequency_cm-1": 95, "symmetry": "Eg", "relative_intensity": null, "raman_active": true, "kinetic_energy": "Br 91%"}, {"frequency_cm-1": 102, "symmetry": "T2g", "relative_intensity": null, "raman_active": true, "kinetic_energy": "Br 96%"}, {"frequency_cm-1": 113, "symmetry": "T2u", "relative_intensity": null, "raman_active": false, "kinetic_energy": "Li 66%, Br 32%"}, {"frequency_cm-1": 124, "symmetry": "T1u", "relative_intensity": 0, "raman_active": false, "kinetic_energy": "Br 91%"}, {"frequency_cm-1": 144, "symmetry": "A1g", "relative_intensity": null, "raman_active": true, "kinetic_energy": "Br 99%"}, {"frequency_cm-1": 164, "symmetry": "T2u", "relative_intensity": null, "raman_active": false, "kinetic_energy": "Li 62%, N 26%"}, {"frequency_cm-1": 165, "symmetry": "T1u", "relative_intensity": 39, "raman_active": false, "kinetic_energy": "Li 72%"}, {"frequency_cm-1": 167, "symmetry": "T1g", "relative_intensity": null, "raman_active": false, "kinetic_energy": "N 53%, P 31%, Li 15%", "motion": "turns P₄N₁₀ groups"}, {"frequency_cm-1": 177, "symmetry": "T2g", "relative_intensity": null, "raman_active": true, "kinetic_energy": "N 40%, P 38%, Li 19%", "motion": "shifts P₄N₁₀ groups"}, {"frequency_cm-1": 180, "symmetry": "Eg", "relative_intensity": null, "raman_active": true, "kinetic_energy": "Li 94%"}, {"frequency_cm-1": 183, "symmetry": "A2g", "relative_intensity": null, "raman_active": false, "kinetic_energy": "Li 100%"}, {"frequency_cm-1": 210, "symmetry": "T1g", "relative_intensity": null, "raman_active": false, "kinetic_energy": "Li 84%"}, {"frequency_cm-1": 220, "symmetry": "T2g", "relative_intensity": null, "raman_active": true, "kinetic_energy": "Li 93%"}, {"frequency_cm-1": 221, "symmetry": "Eu", "relative_intensity": null, "raman_active": false, "kinetic_energy": "Li 94%"}, {"frequency_cm-1": 225, "symmetry": "T2u", "relative_intensity": null, "raman_active": false, "kinetic_energy": "Li 59%, N 37%"}, {"frequency_cm-1": 232, "symmetry": "T1u", "relative_intensity": 4, "raman_active": false, "kinetic_energy": "Li 96%"}, {"frequency_cm-1": 259, "symmetry": "T2g", "relative_intensity": null, "raman_active": true, "kinetic_energy": "Li 94%"}, {"frequency_cm-1": 263, "symmetry": "T1u", "relative_intensity": 43, "raman_active": false, "kinetic_energy": "Li 96%"}, {"frequency_cm-1": 266, "symmetry": "T2g", "relative_intensity": null, "raman_active": true, "kinetic_energy": "Li 79%"}, {"frequency_cm-1": 276, "symmetry": "T1g", "relative_intensity": null, "raman_active": false, "kinetic_energy": "Li 92%"}, {"frequency_cm-1": 283, "symmetry": "A2u", "relative_intensity": null, "raman_active": false, "kinetic_energy": "Li 98%"}, {"frequency_cm-1": 284, "symmetry": "Eg", "relative_intensity": null, "raman_active": true, "kinetic_energy": "Li 92%"}, {"frequency_cm-1": 294, "symmetry": "T2u", "relative_intensity": null, "raman_active": false, "kinetic_energy": "Li 67%, P 19%"}, {"frequency_cm-1": 305, "symmetry": "Eu", "relative_intensity": null, "raman_active": false, "kinetic_energy": "N 51%, P 30%, Li 19%", "motion": "bends P₄N₁₀ groups"}, {"frequency_cm-1": 316, "symmetry": "T1u", "relative_intensity": 0, "raman_active": false, "kinetic_energy": "Li 93%"}, {"frequency_cm-1": 330, "symmetry": "T1g", "relative_intensity": null, "raman_active": false, "kinetic_energy": "N 85%", "motion": "bends P₄N₁₀ groups"}, {"frequency_cm-1": 336, "symmetry": "A1g", "relative_intensity": null, "raman_active": true, "kinetic_energy": "Li 99%"}, {"frequency_cm-1": 368, "symmetry": "T2u", "relative_intensity": null, "raman_active": false, "kinetic_energy": "Li 63%, N 33%"}, {"frequency_cm-1": 376, "symmetry": "T2u", "relative_intensity": null, "raman_active": false, "kinetic_energy": "Li 50%, N 45%"}, {"frequency_cm-1": 384, "symmetry": "T2g", "relative_intensity": null, "raman_active": true, "kinetic_energy": "P 38%, N 35%, Li 27%", "motion": "bends P₄N₁₀ groups"}, {"frequency_cm-1": 386, "symmetry": "Eg", "relative_intensity": null, "raman_active": true, "kinetic_energy": "Li 62%, N 35%"}, {"frequency_cm-1": 391, "symmetry": "Eg", "relative_intensity": null, "raman_active": true, "kinetic_energy": "P 41%, N 35%, Li 24%", "motion": "bends P₄N₁₀ groups"}, {"frequency_cm-1": 393, "symmetry": "T1u", "relative_intensity": 0, "raman_active": false, "kinetic_energy": "Li 70%, N 26%"}, {"frequency_cm-1": 409, "symmetry": "T1u", "relative_intensity": 7, "raman_active": false, "kinetic_energy": "N 61%, Li 36%", "motion": "bends P₄N₁₀ groups"}, {"frequency_cm-1": 412, "symmetry": "Eu", "relative_intensity": null, "raman_active": false, "kinetic_energy": "N 89%", "motion": "bends P₄N₁₀ groups"}, {"frequency_cm-1": 424, "symmetry": "T2g", "relative_intensity": null, "raman_active": true, "kinetic_energy": "N 89%", "motion": "bends P₄N₁₀ groups"}, {"frequency_cm-1": 429, "symmetry": "A1g", "relative_intensity": null, "raman_active": true, "kinetic_energy": "Li 92%"}, {"frequency_cm-1": 435, "symmetry": "Eg", "relative_intensity": null, "raman_active": true, "kinetic_energy": "Li 89%"}, {"frequency_cm-1": 444, "symmetry": "T1u", "relative_intensity": 6, "raman_active": false, "kinetic_energy": "N 48%, P 41%", "motion": "bends P₄N₁₀ groups"}, {"frequency_cm-1": 461, "symmetry": "T2g", "relative_intensity": null, "raman_active": true, "kinetic_energy": "Li 97%"}, {"frequency_cm-1": 470, "symmetry": "A2u", "relative_intensity": null, "raman_active": false, "kinetic_energy": "Li 36%, P 33%, N 31%"}, {"frequency_cm-1": 476, "symmetry": "T1u", "relative_intensity": 2, "raman_active": false, "kinetic_energy": "Li 87%"}, {"frequency_cm-1": 478, "symmetry": "T1g", "relative_intensity": null, "raman_active": false, "kinetic_energy": "N 43%, Li 32%, P 25%", "motion": "bends P₄N₁₀ groups"}, {"frequency_cm-1": 489, "symmetry": "Eg", "relative_intensity": null, "raman_active": true, "kinetic_energy": "N 71%, Li 28%", "motion": "bends P₄N₁₀ groups"}, {"frequency_cm-1": 519, "symmetry": "T2u", "relative_intensity": null, "raman_active": false, "kinetic_energy": "N 53%, P 43%", "motion": "bends P₄N₁₀ groups"}, {"frequency_cm-1": 529, "symmetry": "T1u", "relative_intensity": 100, "raman_active": false, "kinetic_energy": "Li 78%, N 18%"}, {"frequency_cm-1": 531, "symmetry": "A1g", "relative_intensity": null, "raman_active": true, "kinetic_energy": "Li 61%, P 20%, N 18%"}, {"frequency_cm-1": 545, "symmetry": "T1g", "relative_intensity": null, "raman_active": false, "kinetic_energy": "Li 64%, P 25%"}, {"frequency_cm-1": 546, "symmetry": "Eu", "relative_intensity": null, "raman_active": false, "kinetic_energy": "Li 78%, N 20%"}, {"frequency_cm-1": 560, "symmetry": "T2g", "relative_intensity": null, "raman_active": true, "kinetic_energy": "Li 69%, N 27%"}, {"frequency_cm-1": 575, "symmetry": "A1g", "relative_intensity": null, "raman_active": true, "kinetic_energy": "Li 44%, P 32%, N 24%"}, {"frequency_cm-1": 638, "symmetry": "A2u", "relative_intensity": null, "raman_active": false, "kinetic_energy": "Li 61%, P 26%"}, {"frequency_cm-1": 639, "symmetry": "T2g", "relative_intensity": null, "raman_active": true, "kinetic_energy": "N 70%, P 19%", "motion": "bends P₄N₁₀ groups"}, {"frequency_cm-1": 644, "symmetry": "T1u", "relative_intensity": 3, "raman_active": false, "kinetic_energy": "N 76%", "motion": "bends P₄N₁₀ groups"}, {"frequency_cm-1": 746, "symmetry": "T1u", "relative_intensity": 41, "raman_active": false, "kinetic_energy": "N 61%, P 36%", "motion": "stretches P–N"}, {"frequency_cm-1": 784, "symmetry": "T2g", "relative_intensity": null, "raman_active": true, "kinetic_energy": "N 71%, P 28%", "motion": "stretches P–N"}, {"frequency_cm-1": 791, "symmetry": "A2u", "relative_intensity": null, "raman_active": false, "kinetic_energy": "N 96%", "motion": "stretches P–N symmetrically"}, {"frequency_cm-1": 796, "symmetry": "A1g", "relative_intensity": null, "raman_active": true, "kinetic_energy": "N 97%", "motion": "stretches P–N symmetrically"}, {"frequency_cm-1": 803, "symmetry": "Eu", "relative_intensity": null, "raman_active": false, "kinetic_energy": "P 56%, N 40%", "motion": "stretches P–N"}, {"frequency_cm-1": 845, "symmetry": "T1g", "relative_intensity": null, "raman_active": false, "kinetic_energy": "N 87%", "motion": "stretches P–N antisymmetrically"}, {"frequency_cm-1": 848, "symmetry": "T2u", "relative_intensity": null, "raman_active": false, "kinetic_energy": "N 88%", "motion": "stretches P–N antisymmetrically"}, {"frequency_cm-1": 854, "symmetry": "Eg", "relative_intensity": null, "raman_active": true, "kinetic_energy": "N 49%, P 48%", "motion": "stretches P–N"}, {"frequency_cm-1": 968, "symmetry": "T2g", "relative_intensity": null, "raman_active": true, "kinetic_energy": "N 80%, P 18%", "motion": "stretches P–N"}, {"frequency_cm-1": 979, "symmetry": "T1u", "relative_intensity": 41, "raman_active": false, "kinetic_energy": "N 84%", "motion": "stretches P–N"}, {"frequency_cm-1": 1069, "symmetry": "T2g", "relative_intensity": null, "raman_active": true, "kinetic_energy": "N 64%, P 35%", "motion": "stretches P–N"}, {"frequency_cm-1": 1098, "symmetry": "T1u", "relative_intensity": 65, "raman_active": false, "kinetic_energy": "N 62%, P 37%", "motion": "stretches P–N"}, {"frequency_cm-1": 1109, "symmetry": "A2u", "relative_intensity": null, "raman_active": false, "kinetic_energy": "N 60%, P 39%", "motion": "stretches P–N"}, {"frequency_cm-1": 1162, "symmetry": "A1g", "relative_intensity": null, "raman_active": true, "kinetic_energy": "N 60%, P 38%", "motion": "stretches P–N"}]}}, "structure": {"cell": {"a": 13.992}, "sites": [["Li", "24e", 0.1417, 0, 0], ["Li", "32f", 0.3666, 0.3666, 0.3666], ["Li", "48h", 0, 0.1821, 0.1821], ["P", "32f", 0.1779, 0.1779, 0.1779], ["N", "32f", 0.1131, 0.1131, 0.1131], ["N", "48g", 0.1144, 0.25, 0.25], ["Br", "24e", 0.3154, 0, 0]], "relaxed_in": "r²SCAN", "starting_structure": "a measured one from the Crystallography Open Database"}, "ground_state": {"method": "r²SCAN", "program": "dft", "energy_above_hull_meV_per_atom": 0, "magnetic_order": "none"}, "notes_on_the_results": {"notes": ["By symmetry, the optical modes are 7A1g + 8Eg + 13T2g, seen in Raman spectra alone; 15T1u, seen in infrared spectra alone; and A2g + 5A2u + 5Eu + 9T1g + 9T2u, seen in neither.", "No line or strength counts as a value, since the structure is unstable.", "The Born charges, as means over directions and each element's atoms, are 1.13 for Li, 2.79 for P, −2.23 for N and −1.19 for Br. A line's dipole needn't follow from the mean Born charges, since their principal values run from 0.75 to 1.52 for Li and from −2.98 to −1.53 for N. A flat surface's strongest phonon polariton, at which the permittivity is −1, lies at 1124 cm⁻¹, and most of its motion is that of lines of higher frequency than the one at 529 cm⁻¹.", "An imaginary frequency means that in r²SCAN the crystal would distort along that vibration. Moving the atoms along the vibration at 62i cm⁻¹ would lower the space group to I4/m, R-3 or C2/m, or further, depending on how its components are combined."]}, "run_times": {"this_property": ["r²SCAN DFPT Γ-point phonons, permittivity and Born charges with their ground state (60 atoms, 16 k-points, further k-points of its own for the field's response): 87 s on 16 vCPUs (AMD EPYC)."]}}